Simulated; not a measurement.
{"formula": "LaBN2", "space_group": "R-3c", "property": "band gap under pressure", "method": {"name": "r²SCAN, from cells of slightly less and more volume with the shape and atoms relaxed, at 0 K", "program": "dft", "known_error": "In our tests of r²SCAN on nine mostly stiff crystals without moments, the gap's dE/d ln V was on average 1.0 eV from the measured one and its dE/dP 7 meV per GPa, though a soft crystal's error per GPa can be many times that."}, "notes": ["The remaining notes are on the crystal's structure and ground state.", "The gap in r²SCAN is typically 20 to 30% too narrow, by our tests."], "caution": "Some of these results are doubtful; see the notes after them.", "structure": {"cell": {"a": 12.264, "c": 7.205}, "sites": [["La", "18e", 0.4541, 0, 0.25], ["B", "18e", 0.1186, 0, 0.25], ["N", "18e", 0.2393, 0, 0.25], ["N", "18e", 0.8791, 0, 0.25]], "relaxed_in": "r²SCAN", "starting_structure": "a guess, made by putting other elements into another crystal's structure, and relaxing or resizing it with learned potentials"}, "values": {"gap_slope_with_pressure_meV_per_GPa": -4.6, "gap_slope_with_log_volume_eV": 0.6, "least_direct_gap_slope_with_log_volume_eV": 0.6, "hydrostatic_bulk_modulus_GPa": 131}, "ground_state": {"method": "r²SCAN", "program": "dft", "energy_above_hull_meV_per_atom": 16, "band_gap_eV": 2.43, "magnetic_order": "none"}, "notes_on_the_results": {"notes": ["With 2% less and more volume (steps of 0.02 in ln V), and the shape and atoms relaxed, the pressure changes by +2.72 and −2.50 GPa, which is a bulk modulus of 131 GPa. Each 1% of volume changes a by 0.16% and c by 0.68%.", "The r²SCAN gap changes by −15 meV when squeezed and by +9 meV when stretched, so dE/d ln V is 0.60 eV and dE/dP is −4.6 meV per GPa. The two sides differ, so that slope is rough.", "The gap stays direct, so the least direct gap has nearly the same slope.", "A slope of under 1 eV in the volume is within the method's error, so even its sign is unsure.", "The remaining notes are on the crystal's structure and ground state.", "The crystal lies 16 meV per atom above another structure of this formula, a measured one (COD 1510926) in space group P-1."]}, "run_times": {"this_property": ["r²SCAN relaxation in a fixed cell, 5 runs (24 atoms, 5×5×5 k-mesh): from 8 s (1 step) to 15 s (5 steps) on 16 vCPUs (AMD EPYC), summing to 58 s.", "r²SCAN single point with band energies, 3 runs (24 atoms, bands at 13 k-points): from 14 s (28 k-points) to 16 s (32 k-points) on 4 vCPUs (AMD EPYC), summing to 45 s.", "Together these used 18 vCPU-minutes."]}}